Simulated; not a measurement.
{"formula": "KAlAs2O7", "space_group": "P-1", "property": "electric field gradients and quadrupole couplings", "method": {"name": "r²SCAN", "program": "dft", "known_error": "In our tests on 74 crystals, 83 quadrupole couplings of various elements lay typically 10% from the measured ones, and within 25% four times in five, though small ones can be far off."}, "notes": ["The gradients are for atoms at rest. Vzz is the tensor's principal value of largest size. A coupling is the size of eQVzz/h, for the isotope's tabulated quadrupole moment Q (Stone, IAEA, INDC(NDS)-0833, 2021). A site's number counts its element's sites in the structure's order.", "The remaining notes are on the crystal's structure and ground state.", "The gap in r²SCAN is typically 20 to 30% too narrow, by our tests."], "caution": "Some of these results are doubtful; see the notes after them.", "structure": {"cell": {"a": 6.21, "b": 6.3, "c": 8.142, "alpha": 96.43, "beta": 104.74, "gamma": 102.87}, "sites": [["K", "1a", 0, 0, 0], ["K", "1b", 0, 0, 0.5], ["Al", "2i", 0.3763, 0.692, 0.2259], ["As", "2i", 0.173, 0.4678, 0.8109], ["As", "2i", 0.4872, 0.2459, 0.3357], ["O", "2i", 0.0955, 0.6909, 0.2775], ["O", "2i", 0.2153, 0.6503, 0.9865], ["O", "2i", 0.2235, 0.6282, 0.6512], ["O", "2i", 0.3191, 0.3825, 0.2198], ["O", "2i", 0.3371, 0.2898, 0.8212], ["O", "2i", 0.4216, 0.9947, 0.2203], ["O", "2i", 0.4564, 0.2468, 0.5328]], "relaxed_in": "r²SCAN", "starting_structure": "a measured one from the Crystallography Open Database"}, "values": {"sites": {"K1": {"Vzz_1e21_V_per_m2": 3.59, "asymmetry": 0.52, "isotope": "39K", "quadrupole_coupling_size_MHz": 5.24, "highest_NQR_line_MHz": 2.73}, "K2": {"Vzz_1e21_V_per_m2": 3.07, "asymmetry": 0.3, "isotope": "39K", "quadrupole_coupling_size_MHz": 4.47, "highest_NQR_line_MHz": 2.27}, "Al": {"Vzz_1e21_V_per_m2": 0.78, "asymmetry": 0.21, "isotope": "27Al", "quadrupole_coupling_size_MHz": 2.75, "highest_NQR_line_MHz": 0.818}, "As1": {"Vzz_1e21_V_per_m2": 12.7, "asymmetry": 0.19, "Vzz_axis": "towards a neighbouring O", "isotope": "75As", "quadrupole_coupling_size_MHz": 95.5, "highest_NQR_line_MHz": 48.0}, "As2": {"Vzz_1e21_V_per_m2": 10.9, "asymmetry": 0.09, "Vzz_axis": "towards a neighbouring O", "isotope": "75As", "quadrupole_coupling_size_MHz": 81.8, "highest_NQR_line_MHz": 41.0}, "O1": {"Vzz_1e21_V_per_m2": 13.9, "asymmetry": 0.16, "isotope": "17O", "quadrupole_coupling_size_MHz": 8.61, "highest_NQR_line_MHz": 2.57}, "O2": {"Vzz_1e21_V_per_m2": 14.5, "asymmetry": 0.23, "isotope": "17O", "quadrupole_coupling_size_MHz": 8.98, "highest_NQR_line_MHz": 2.67}, "O3": {"Vzz_1e21_V_per_m2": 13.4, "asymmetry": 0.88, "isotope": "17O", "quadrupole_coupling_size_MHz": 8.3, "highest_NQR_line_MHz": 2.24}, "O4": {"Vzz_1e21_V_per_m2": 13.6, "asymmetry": 0.3, "isotope": "17O", "quadrupole_coupling_size_MHz": 8.39, "highest_NQR_line_MHz": 2.47}, "O5": {"Vzz_1e21_V_per_m2": 13.8, "asymmetry": 0.26, "isotope": "17O", "quadrupole_coupling_size_MHz": 8.52, "highest_NQR_line_MHz": 2.52}, "O6": {"Vzz_1e21_V_per_m2": 14.1, "asymmetry": 0.04, "isotope": "17O", "quadrupole_coupling_size_MHz": 8.74, "highest_NQR_line_MHz": 2.62}, "O7": {"Vzz_1e21_V_per_m2": 14.3, "asymmetry": 0.25, "isotope": "17O", "quadrupole_coupling_size_MHz": 8.85, "highest_NQR_line_MHz": 2.62}}}, "ground_state": {"method": "r²SCAN", "program": "dft", "energy_above_hull_meV_per_atom": 0, "magnetic_order": "none"}, "notes_on_the_results": {"notes": ["By Löwdin's projections, As1's p orbital along the axis of Vzz holds 0.66 electrons, and the two across it 0.66 each on average; As2's p orbital along the axis of Vzz holds 0.67 electrons, and the two across it 0.66 each on average. These counts move charge from anions to cations, so they compare only between sites with like neighbours, and to about 0.03 electron. In our tests an imbalance of under 0.2 electron followed the gradient poorly.", "Where the asymmetry is near 1, Vzz's sign and axis say little."]}, "run_times": {"this_property": ["r²SCAN single point with electric field gradients (22 atoms, 144 k-points): 13 s on 16 vCPUs (AMD EPYC).", "r²SCAN single point (22 atoms, 144 k-points): 20 s on 16 vCPUs (AMD EPYC).", "Together these used 8.8 vCPU-minutes."]}}